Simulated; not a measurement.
{"formula": "Li2ZrSnSe4", "space_group": "P2/m", "property": "relaxed structure and formation energy", "method": {"name": "r²SCAN", "program": "our DFT code", "known_error": "On compounds other than oxides and halides in our tests, it missed measured formation enthalpies by 0.06 eV per atom and volumes by 1.6% on average. Its competing phases and elements may have used any of our builds. Put on one zero, their energies agreed within 0.13 meV per atom in nine of ten, but about one magnetic run in fifty ended in another state."}, "notes": ["A learned potential took the relaxation's first steps, and DFT finished it. No distortion of lower symmetry was looked for, except any that an order of spins or orbitals brings, so the crystal may be unstable against one.", "The values with spin–orbit coupling rest on a further run, with no atom moved. All the others leave it out.", "The hull is built from a list of measured and predicted phases of these elements, in the same method. Most of those were relaxed by a learned potential and then loosely by DFT, which in a few left the potential's cell as it was.", "In our tests the cohesive energies of 22 transition metals missed by 0.4 eV per atom on average, and a compound carries its elements' errors in proportion.", "The states at the Fermi level are averaged over about 0.1 eV.", "A label such as Li1 counts that element's sites, in the structure's order.", "Our list of phases has no other structure of this formula, so none was compared."], "values": {"formation_energy_eV_per_atom": -1.215, "energy_above_hull_meV_per_atom": 55, "cohesive_energy_eV_per_atom": 3.99, "band_gap_eV": 0.0, "states_at_fermi_level_per_eV_per_atom": 0.11, "unenhanced_sommerfeld_coefficient_mJ_per_K2_per_mol_of_atoms": 0.26, "density_g_per_cm3": 4.99, "volume_Å3_per_atom": 22.45, "magnetic_order": "none", "formation_energy_with_spin_orbit_eV_per_atom": -1.211, "band_gap_with_spin_orbit_eV": 0.0, "states_at_fermi_level_with_spin_orbit_per_eV_per_atom": 0.11, "dimensions_of_bonding": 3, "is_polar": false, "nearest_neighbours_Å": {"Zr–Se": 2.69, "Li–Se": 2.73, "Sn–Se": 2.9}, "neighbours": {"Li1": "6 Se (4 at 2.73 and 2 at 2.80 Å) [LiSe₆ octahedron]", "Li2": "6 Se (4 at 2.87 and 2 at 3.01 Å) [LiSe₆ octahedron, angles 85 to 95°]", "Zr": "6 Se (2 at 2.69 and 4 at 2.75 Å) [ZrSe₆ octahedron]", "Sn": "6 Se at 2.90 Å [SnSe₆ octahedron, angles 83 to 97°]", "Se1": "2 Zr at 2.75 Å, 3 Li (1 at 2.80 and 2 at 2.87 Å) and 1 Sn at 2.90 Å", "Se2": "1 Zr at 2.69 Å, 3 Li (2 at 2.73 and 1 at 3.01 Å) and 2 Sn at 2.90 Å"}, "shortest_distances_of_other_pairs_Å": {"Li–Zr": 3.92, "Li–Sn": 3.92, "Li–Li": 3.95, "Zr–Zr": 3.95, "Sn–Sn": 3.95}, "lowest_mixture_of_other_formulas": [{"formula": "Li2ZrSe3", "space_group": "C2/m", "share_of_atoms": 0.75, "formation_energy_eV_per_atom": -1.541, "structure_is_by_analogy": true}, {"formula": "SnSe", "space_group": "Pnma", "share_of_atoms": 0.25, "formation_energy_eV_per_atom": -0.455, "structure_is_from": "the Materials Project"}], "energy_above_that_mixture_meV_per_atom": 55}, "structure": {"cell": {"a": 6.781, "b": 3.948, "c": 7.136, "beta": 109.93}, "sites": [["Li", "1a", 0, 0, 0], ["Li", "1f", 0, 0.5, 0.5], ["Zr", "1e", 0.5, 0.5, 0], ["Sn", "1g", 0.5, 0, 0.5], ["Se", "2m", 0.2566, 0, 0.7641], ["Se", "2n", 0.2502, 0.5, 0.2226]], "relaxed_in": "r²SCAN", "before_relaxation": {"source": "a calculated one from the Alexandria database", "space_group": "P2/m", "cell": {"a": 6.791, "b": 3.957, "c": 7.157, "beta": 109.81}, "sites": [["Li", "1a", 0, 0, 0], ["Li", "1f", 0, 0.5, 0.5], ["Zr", "1e", 0.5, 0.5, 0], ["Sn", "1g", 0.5, 0, 0.5], ["Se", "2m", 0.2546, 0, 0.7634], ["Se", "2n", 0.2475, 0.5, 0.2226]]}}, "repeats": [{"of": "relaxation and ground state", "report": ["VASP relaxed Li₂ZrSnSe₄ again in r²SCAN, from our DFT code's structure but with its own starting spins, with VASP's own PAW files and energies of the elements. Our DFT code's values are in brackets.", "It has space group P2/m, with a = 6.782 Å (6.781 Å), b = 3.949 Å (3.948 Å), c = 7.138 Å (7.136 Å), β = 109.95° (109.93°), and no atom shifted by more than 0.002 Å within the cell.", "Formation energy: −1.218 eV per atom (−1.215).", "Volume: 22.46 Å³ per atom (22.45).", "Gap: 0.00 eV (0.00)."], "run_times": {"this_calculation": ["The learned potential PET-OMat, finite-difference Hessian to precondition DFT's relaxation (8 atoms): 8 s on 4 vCPUs (AMD EPYC)."]}}], "notes_on_the_results": {"notes": ["Through its 6 Se, Li1 shares edges with 6 Li, 4 Zr and 2 Sn, and corners with 6 Sn. Through its 6 Se, Li2 shares edges with 6 Li, 2 Zr and 4 Sn, and corners with 6 Zr. Through its 6 Se, Zr shares edges with 6 Li, 2 Zr and 4 Sn, and corners with 6 Li. Through its 6 Se, Sn shares edges with 6 Li, 4 Zr and 2 Sn, and corners with 6 Li.", "The formation energy is relative to bcc Li, ω-Zr (lower in r²SCAN than its usual form), grey Sn and trigonal Se.", "No lower state came from starting with parallel spins.", "It has no gap, as the valence and conduction bands overlap, by at least 0.30 eV.", "With spin–orbit coupling it has no gap, as the valence and conduction bands overlap by at least 0.30 eV. Without it there is none, as they overlap by at least 0.30 eV. The two overlaps come from different k-points, so a change in them needn't all be the coupling's."]}, "run_times": {"relaxation_and_ground_state": ["The learned potential PET-MAD, first guess at the structure, which DFT may not use (8 atoms): 10 s on 4 vCPUs (AMD EPYC).", "Our DFT code, r²SCAN single point, 4 runs (8 atoms): from 14 s (54 k-points, spin-polarised) to 25 s (180 k-points, spin-polarised, light settings) on 4 vCPUs (Intel Xeon), summing to 74 s.", "Our DFT code, r²SCAN single point (8 atoms, 490 k-points): 13 s on 16 vCPUs (Intel Xeon).", "Our DFT code, r²SCAN relaxation (8 atoms, 240 k-points, 6 steps): 13 s on 16 vCPUs (Intel Xeon).", "Our DFT code, r²SCAN single point with band energies, 2 runs (8 atoms, 250 k-points): 16 s (bands at 356 k-points) and 26 s (bands at 1,198 k-points) on 16 vCPUs (Intel Xeon).", "Our DFT code, r²SCAN single point with band energies, 2 runs (8 atoms, 250 k-points): 24 s (bands at 18 k-points) and 24 s (bands at 16 k-points) on 4 vCPUs (Intel Xeon).", "Our DFT code, r²SCAN single point with density of states (8 atoms, 96 k-points, 768-point k-mesh for the density of states): 9 s on 16 vCPUs (Intel Xeon).", "Our DFT code, r²SCAN+SOC single point with density of states (8 atoms, 96 k-points, 768-point k-mesh for the density of states): 44 s on 16 vCPUs (Intel Xeon).", "Our DFT code, r²SCAN+SOC single point with band energies (8 atoms, 96 k-points, bands at 13 k-points): 13 s on 16 vCPUs (Intel Xeon).", "Together these used 45 vCPU-minutes."]}}